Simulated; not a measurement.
{"formula": "V2MnIr2CuGa2", "space_group": "P-4m2", "property": "relaxed structure and formation energy", "method": {"name": "r²SCAN", "program": "dft", "known_error": "On magnetic metals in our tests, it missed measured formation enthalpies by 0.08 eV per atom and volumes by 2% on average. Its competing phases and elements may have used any of our builds. Put on one zero, their energies agreed within 0.13 meV per atom in nine of ten, but about one magnetic run in fifty ended in another state."}, "notes": ["A learned potential took the relaxation's first steps, and DFT finished it. No distortion of lower symmetry was looked for, except any that an order of spins or orbitals brings, so the crystal may be unstable against one.", "The values with spin–orbit coupling rest on a further run, with no atom moved and the spins started along c. All the others leave it out.", "The hull is built from a list of measured and predicted phases of these elements, in the same method. Most of those were relaxed by a learned potential and then loosely by DFT, which in a few left the potential's cell as it was.", "In our tests the cohesive energies of 22 transition metals missed by 0.4 eV per atom on average, and a compound carries its elements' errors in proportion.", "The states at the Fermi level are averaged over about 0.1 eV.", "A label such as Ir1 counts that element's sites, in the structure's order.", "Our list of phases has no other structure of this formula, so none was compared.", "r²SCAN can give a metal moments that are too large, or that the real one lacks, and can choose the wrong order."], "structure": {"cell": {"a": 4.251, "c": 5.963}, "sites": [["V", "2g", 0, 0.5, 0.2464], ["Mn", "1a", 0, 0, 0], ["Ir", "1b", 0.5, 0.5, 0], ["Ir", "1d", 0, 0, 0.5], ["Cu", "1c", 0.5, 0.5, 0.5], ["Ga", "2g", 0, 0.5, 0.7437]], "relaxed_in": "r²SCAN", "before_relaxation": {"source": "a calculated one from the Open Quantum Materials Database", "space_group": "P-4m2", "cell": {"a": 4.209, "c": 6.021}, "sites": [["V", "2g", 0, 0.5, 0.2343], ["Mn", "1a", 0, 0, 0], ["Ir", "1b", 0.5, 0.5, 0], ["Ir", "1d", 0, 0, 0.5], ["Cu", "1c", 0.5, 0.5, 0.5], ["Ga", "2g", 0, 0.5, 0.7437]]}}, "values": {"formation_energy_eV_per_atom": -0.378, "energy_above_hull_meV_per_atom": 74, "cohesive_energy_eV_per_atom": 4.93, "band_gap_eV": 0.0, "states_at_fermi_level_per_eV_per_atom": 0.36, "unenhanced_sommerfeld_coefficient_mJ_per_K2_per_mol_of_atoms": 0.85, "density_g_per_cm3": 11.47, "volume_Å3_per_atom": 13.47, "magnetic_order": "antiferromagnetic", "kind_of_order_is_decided_in_this_method": true, "net_moment_μB_per_formula_unit": 0.0, "formation_energy_with_spin_orbit_eV_per_atom": -0.374, "band_gap_with_spin_orbit_eV": 0.0, "states_at_fermi_level_with_spin_orbit_per_eV_per_atom": 0.37, "dimensions_of_bonding": 3, "is_polar": false, "nearest_neighbours_Å": {"Cu–Ga": 2.57, "Ir–Ga": 2.57, "V–Ir": 2.58, "V–Mn": 2.58}, "neighbours": {"V": "2 Mn at 2.58 Å, 4 Ir (2 at 2.58 and 2 at 2.61 Å), 2 Cu at 2.61 Å and 6 Ga (1 at 2.97, 1 at 3.00 and 4 at 3.01 Å)", "Mn": "4 V at 2.58 Å, 4 Ga at 2.62 Å and 6 Ir (2 at 2.98 and 4 at 3.01 Å)", "Ir1": "4 V at 2.58 Å, 4 Ga at 2.62 Å, 2 Cu at 2.98 Å and 4 Mn at 3.01 Å", "Ir2": "4 Ga at 2.57 Å, 4 V at 2.61 Å, 2 Mn at 2.98 Å and 4 Cu at 3.01 Å", "Cu": "4 Ga at 2.57 Å, 4 V at 2.61 Å and 6 Ir (2 at 2.98 and 4 at 3.01 Å)", "Ga": "4 Ir (2 at 2.57 and 2 at 2.62 Å), 2 Cu at 2.57 Å, 2 Mn at 2.62 Å and 6 V (1 at 2.97, 1 at 3.00 and 4 at 3.01 Å)"}, "lowest_mixture_of_other_formulas": [{"formula": "MnIr2Ga4", "space_group": "R-3m", "share_of_atoms": 0.375, "formation_energy_eV_per_atom": -0.496, "structure_is_by_analogy": true}, {"formula": "V3Ir", "space_group": "Pm-3n", "share_of_atoms": 0.214, "formation_energy_eV_per_atom": -0.563, "structure_is_from": "the Materials Project"}, {"formula": "Mn2Cu3Ga", "space_group": "R-3m", "share_of_atoms": 0.214, "formation_energy_eV_per_atom": -0.174, "structure_is_from": "the Materials Project"}, {"formula": "VIr", "space_group": "Cmmm", "share_of_atoms": 0.179, "formation_energy_eV_per_atom": -0.605, "structure_is_from": "the Materials Project"}, {"formula": "Cu", "share_of_atoms": 0.018}], "energy_above_that_mixture_meV_per_atom": 74}, "notes_on_the_results": {"notes": ["The formation energy is relative to bcc V, antiferromagnetic δ-Mn (lower in r²SCAN than its usual form), fcc Ir, fcc Cu and α-Ga."]}, "run_times": {"relaxation_and_ground_state": ["The learned potential PET-OMat, first guess at the structure, which DFT may not use (8 atoms): 9 s on 4 vCPUs (AMD EPYC).", "r²SCAN single point, 2 runs (8 atoms, spin-polarised): 33 s (96 k-points) and 69 s (294 k-points, light settings) on 4 vCPUs (AMD EPYC).", "r²SCAN relaxation, 2 runs (spin-polarised): 23 s (8 atoms, 384 k-points, 7 steps) and 39 s (16 atoms, 192 k-points, 6 steps) on 16 vCPUs (AMD EPYC).", "r²SCAN single point, 7 runs (spin-polarised): from 14 s (8 atoms, 288 k-points, light settings) to 41 s (16 atoms, 144 k-points, light settings) on 4 vCPUs (AMD EPYC), summing to 3.1 min.", "r²SCAN single point, 3 runs (16 atoms, spin-polarised): from 17 s (150 k-points, light settings) to 21 s (384 k-points) on 16 vCPUs (AMD EPYC), summing to 56 s.", "r²SCAN single point with band energies (16 atoms, 384 k-points, bands at 123 k-points, spin-polarised): 71 s on 16 vCPUs (AMD EPYC).", "r²SCAN single point with density of states (16 atoms, 5×5×5 k-mesh, 10×10×10 k-mesh for the density of states, spin-polarised): 26 s on 16 vCPUs (AMD EPYC).", "r²SCAN+SOC single point with density of states (16 atoms, 5×5×5 k-mesh, 10×10×10 k-mesh for the density of states): 50 s on 16 vCPUs (AMD EPYC).", "Together these used 90 vCPU-minutes."]}}